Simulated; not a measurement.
{"formula": "MgZn3O4", "space_group": "Cm", "property": "infrared spectrum", "method": {"name": "r²SCAN, from the harmonic vibrations at Γ and the Born charges", "program": "dft", "known_error": "In our tests of r²SCAN on 200 measured infrared and Raman lines of 41 crystals, half of the frequencies were within 1.6% and nine in ten within 7%, soft ones worst, but no intensity was compared with a measurement."}, "notes": ["By symmetry, the optical modes are 14A′ + 7A″, seen in both Raman and infrared spectra.", "Only a few kinds of bond are examined in naming a mode's motion, so it may also stretch others.", "The lines are at their harmonic, transverse frequencies. Stability away from Γ wasn't calculated. Intensities are areas, averaged over directions and for a mole of the formula as it's written. A relative one has the largest as 100. Brackets give the direction of the field that is absorbed. Only the main shares of the kinetic energy are given.", "The remaining notes are on the crystal's structure and ground state.", "The gap of an oxide of Zn, Cd, In or tetravalent Sn in r²SCAN is often half the real one."], "caution": "Some of these results are doubtful; see the notes after them.", "values": {"infrared_active_lines": 21, "strongest_line_cm-1": 405, "its_intensity_km_per_mol": 1020, "total_intensity_km_per_mol": 4015, "highest_polar_longitudinal_frequency_cm-1": 632, "lines": [{"frequency_cm-1": 102, "symmetry": "A″ (∥ b)", "relative_intensity": 0, "raman_active": true, "kinetic_energy": "Zn 83%"}, {"frequency_cm-1": 106, "symmetry": "A′ (⊥ b)", "relative_intensity": 0, "raman_active": true, "kinetic_energy": "Zn 78%, O 16%"}, {"frequency_cm-1": 118, "symmetry": "A″ (∥ b)", "relative_intensity": 0, "raman_active": true, "kinetic_energy": "Zn 89%"}, {"frequency_cm-1": 121, "symmetry": "A′ (⊥ b)", "relative_intensity": 0, "raman_active": true, "kinetic_energy": "Zn 76%"}, {"frequency_cm-1": 125, "symmetry": "A′ (⊥ b)", "relative_intensity": 0, "raman_active": true, "kinetic_energy": "Zn 70%, O 16%"}, {"frequency_cm-1": 170, "symmetry": "A″ (∥ b)", "relative_intensity": 0, "raman_active": true, "kinetic_energy": "Mg 51%, O 31%, Zn 18%"}, {"frequency_cm-1": 261, "symmetry": "A′ (⊥ b)", "relative_intensity": 0, "raman_active": true, "kinetic_energy": "Zn 99%"}, {"frequency_cm-1": 323, "symmetry": "A′ (⊥ b)", "relative_intensity": 11, "raman_active": true, "kinetic_energy": "Zn 48%, Mg 30%, O 23%"}, {"frequency_cm-1": 337, "symmetry": "A′ (⊥ b)", "relative_intensity": 9, "raman_active": true, "kinetic_energy": "Zn 46%, Mg 32%, O 23%"}, {"frequency_cm-1": 388, "symmetry": "A′ (⊥ b)", "relative_intensity": 99, "raman_active": true, "kinetic_energy": "O 77%", "motion": "stretches Zn–O"}, {"frequency_cm-1": 405, "symmetry": "A″ (∥ b)", "relative_intensity": 100, "raman_active": true, "kinetic_energy": "O 82%, Zn 17%", "motion": "stretches Zn–O"}, {"frequency_cm-1": 409, "symmetry": "A′ (⊥ b)", "relative_intensity": 73, "raman_active": true, "kinetic_energy": "O 81%, Zn 16%", "motion": "stretches Zn–O"}, {"frequency_cm-1": 434, "symmetry": "A″ (∥ b)", "relative_intensity": 5, "raman_active": true, "kinetic_energy": "O 87%", "motion": "stretches Zn–O"}, {"frequency_cm-1": 442, "symmetry": "A′ (⊥ b)", "relative_intensity": 3, "raman_active": true, "kinetic_energy": "O 87%", "motion": "stretches Zn–O"}, {"frequency_cm-1": 452, "symmetry": "A″ (∥ b)", "relative_intensity": 0, "raman_active": true, "kinetic_energy": "O 89%", "motion": "stretches Zn–O"}, {"frequency_cm-1": 500, "symmetry": "A′ (⊥ b)", "relative_intensity": 28, "raman_active": true, "kinetic_energy": "O 66%, Mg 33%", "motion": "stretches Mg–O"}, {"frequency_cm-1": 510, "symmetry": "A′ (⊥ b)", "relative_intensity": 38, "raman_active": true, "kinetic_energy": "O 62%, Mg 38%", "motion": "stretches Mg–O"}, {"frequency_cm-1": 542, "symmetry": "A′ (⊥ b)", "relative_intensity": 0, "raman_active": true, "kinetic_energy": "O 96%"}, {"frequency_cm-1": 549, "symmetry": "A′ (⊥ b)", "relative_intensity": 0, "raman_active": true, "kinetic_energy": "O 97%", "motion": "stretches Zn–O"}, {"frequency_cm-1": 552, "symmetry": "A″ (∥ b)", "relative_intensity": 24, "raman_active": true, "kinetic_energy": "O 63%, Mg 37%", "motion": "stretches Mg–O"}, {"frequency_cm-1": 552, "symmetry": "A′ (⊥ b)", "relative_intensity": 0, "raman_active": true, "kinetic_energy": "O 96%", "motion": "stretches Zn–O"}]}, "structure": {"cell": {"a": 11.784, "b": 3.25, "c": 5.609, "beta": 118.43}, "sites": [["Mg", "2a", 0, 0, 0], ["Zn", "2a", 0.2474, 0, 0.9094], ["Zn", "2a", 0.4985, 0, 0.495], ["Zn", "2a", 0.7481, 0, 0.4147], ["O", "2a", 0.0565, 0, 0.7219], ["O", "2a", 0.3064, 0, 0.3042], ["O", "2a", 0.5571, 0, 0.2204], ["O", "2a", 0.8096, 0, 0.8084]], "relaxed_in": "r²SCAN", "starting_structure": "a calculated one from the Materials Project"}, "ground_state": {"method": "r²SCAN", "program": "dft", "energy_above_hull_meV_per_atom": 25, "magnetic_order": "none"}, "notes_on_the_results": {"notes": ["The second strongest line, at 388 cm⁻¹, is 99% as strong as the strongest, so a small error could make them change places.", "The Born charges, as means over directions and each element's atoms, are 1.92 for Mg, 2.05 for Zn and −2.02 for O."]}, "run_times": {"this_property": ["r²SCAN DFPT Γ-point phonons, permittivity and Born charges with their ground state (8 atoms, 160 k-points, further k-points of its own for the field's response): 1.8 min on 4 vCPUs (AMD EPYC 9R45)."]}}